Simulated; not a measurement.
{"formula": "CeO2", "space_group": "Fm-3m", "property": "the optical frequencies, with the atoms that move in each", "method": {"name": "lattice dynamics at Γ, starting from the crystal as relaxed in HSEsol", "program": "our DFT code", "run_in": "HSEsol", "as_run": ["Our DFT code calculated the vibrations at Γ by perturbation theory in HSEsol, for the relaxed crystal."], "in_general": "The harmonic frequencies at the zone centre of the primitive cell are calculated in the ground state's own method and magnetic order, for a metal or an insulator. They leave out the longitudinal shift, anharmonicity and the rest of the zone, so they can't show that a crystal is stable. Against 15 or more crystals' measurements, r²SCAN's and HSE06's highest frequency was typically 2 or 3% off, more if soft. Our DFT code gives the force constants, or VASP the forces on displaced atoms, from which our own scripts take them. The scripts impose the crystal's symmetry and the acoustic sum rule, and find the modes."}, "notes": ["Our DFT code calculated the vibrations at Γ by perturbation theory in HSEsol, for the relaxed crystal."], "structure": {"cell": {"a": 5.357}, "sites": [["Ce", "4a", 0, 0, 0], ["O", "8c", 0.25, 0.25, 0.25]], "relaxed_in": "HSEsol", "starting_structure": "a measured one from the Crystallography Open Database"}, "values": {"lowest_optical_vibration_at_Γ_in_cm⁻¹": 282, "highest_vibration_at_Γ_without_the_longitudinal_shift_in_cm⁻¹": 462}, "notes_on_the_results": {"notes": ["Optical vibrations at Γ in cm⁻¹, each with the element that has the largest share of its kinetic energy: 282 (×3, 81% O), 462 (×3, 100% O). In a polar crystal these are the transverse frequencies.", "Each element's frequency in cm⁻¹, if one of its atoms moved in every primitive cell, all in step, with the other atoms held, as a root mean square over sites and directions: Ce 122 and O 373. That leaves out the forces between an atom and its own copies, the nearest 3.8 Å away, so an atom that moved alone could be far faster. The root mean square of all the frequencies at Γ, with the three acoustic ones as zero, is 313 cm⁻¹."]}, "run_times": {"this_calculation": ["Our DFT code, HSEsol DFPT Γ-point phonons with their ground state (3 atoms, 7×7×7 k-mesh): 71 s on 16 vCPUs (Intel Xeon)."]}}